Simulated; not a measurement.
{"formula": "Sb3Se2", "space_group": "R-3m", "property": "orbital make-up of the electronic states", "method": {"name": "r²SCAN+rVV10, with Löwdin's projections of the states", "program": "our DFT code", "known_error": "In our tests on 61 crystals, our DFT code and VASP agreed within 0.05 eV on a centre and 1 point on a share nine times in ten, but another choice of orbitals often changes a share by 10 to 60% of itself, and typically moves a centre by 0.1 eV, or by 0.3 for an early metal's d and 0.7 for a metal's p."}, "notes": ["Our DFT code projects the states on free atoms' orbitals, made orthogonal by Löwdin's method, and our own script averages over energy, so counts and shares are approximate.", "A shell's centre is the mean energy of the middle 80% of its filled states, over all its element's atoms, and its marks are the means around their 10% and 90% points. Its count includes its share of the bonds, so a formally empty shell has one too.", "Energies are from the Fermi level, and states are counted down to −17 eV. A shell may have gaps between its marks, so its centre is a mean and needn't be a level. Weight in a distant band can pull a mark far out, and the centre too.", "Densities of states are of both spins, and are converged to about 5%, except beside narrow peaks and in dips. Those at the Fermi level are averaged over about 0.1 eV, so beside a steep edge they take in its tail.", "The rest of the states lies in shells that aren't named, such as most elements' outer s, or in no orbital, as between the atoms.", "These states are calculated without spin–orbit coupling, which would split Sb 5p and Se 4p."], "values": {"filled_shells": {"Sb 5s": {"electrons_per_atom": 1.8, "centre_eV": -8.73, "lower_mark_eV": -11.9, "upper_mark_eV": -2.7}, "Sb 5p": {"electrons_per_atom": 2.9, "centre_eV": -3.27, "lower_mark_eV": null, "upper_mark_eV": -0.8}, "Se 4p": {"electrons_per_atom": 4.5, "centre_eV": -2.79, "lower_mark_eV": -6.0, "upper_mark_eV": -0.6}}, "states_at_the_fermi_level_per_eV_per_atom": 0.58, "mean_states_per_eV_per_atom_in_ranges_from_the_fermi_level": {"−1.5 to 0 eV": 0.59, "−0.3 to 0 eV": 0.65, "0 to 0.3 eV": 0.42, "0 to 1.5 eV": 0.14}, "shares_at_the_fermi_level_percent": {"Se 4p": 48, "Sb 5p": 33, "Sb 5s": 16, "the rest": 3}, "states_at_the_fermi_level_per_eV_per_atom_of_its_element": {"Sb 5s": 0.15, "Sb 5p": 0.33, "Se 4p": 0.7}}, "structure": {"cell": {"a": 4.086, "c": 28.74}, "sites": [["Sb", "3a", 0, 0, 0], ["Sb", "6c", 0, 0, 0.1949], ["Se", "6c", 0, 0, 0.3903]], "relaxed_in": "r²SCAN+rVV10", "starting_structure": "a calculated one from the Alexandria database"}, "ground_state": {"method": "r²SCAN+rVV10", "program": "our DFT code", "energy_above_hull_meV_per_atom": 68, "magnetic_order": "none"}, "notes_on_the_results": {"notes": ["Part of Sb 5p lies far down, among the s bands, which pull its lower mark down to −8.9 eV, so that isn't given as a value.", "Within 1.5 eV of the Fermi level the density of states, per eV and atom and averaged over about 0.1 eV, is highest (0.69) at the lower end of that range. Unaveraged, it is under 0.002, as in a gap or a very light band, from about +0.99 to +1.19 eV."]}, "run_times": {"this_property": ["Our DFT code, r²SCAN+rVV10 single point with density of states (5 atoms, 10×10×10 k-mesh, 19×19×19 k-mesh for the density of states): 20 s on 16 vCPUs (AMD EPYC)."]}}